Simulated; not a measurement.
{"series": "A molecule breaks one of a surface atom's bonds (the etchant: HCl; the proton's relay: none; the surface: Si(100)-(2×1), with one Cl on each dimer atom; the site: 1; the bond: to *SiCl (a dimer bond); the atom's end groups: Cl; the atom's bonds to the solid: 3)", "what_changes": "the strain, in %", "about": "These values are gathered from the members' own records, and the series may have further members that aren't given here. A pair of members is compared in the methods that have both. The methods disagree on it if two put it in opposite orders, each by more than any stated margin, and it's otherwise too close to tell if one is within that margin. Signs are counted likewise. A percentage is null where the mean size is within the margin. Agreement between methods doesn't show that they're right.", "quantities": [{"quantity": "the barrier from the lowest earlier minimum on the surface to the saddle, in eV", "methods_and_checks": ["Plane-wave PAW DFT on slabs in VASP 6.6.1, with no zero-point terms. A learned potential proposed the structures, r²SCAN+rVV10 converged them, and any other method is a single point on those. Where 17 saddles from the same search were set against experiments, mostly for small molecules on silicon and metals, r²SCAN+rVV10's energy from the gas was off by 0.38 eV on average (70% of their mean size), and too low in 16. Against seven measured activation energies of eliminations from silanes, halodisilanes and germanes in the gas, r²SCAN+rVV10 with zero-point terms was off by 0.18 eV on average (8%), and missed our mark on the changes between like reactions (0.28 eV off, or about 100% of their mean size). On those molecules ωB97M-V (7%) and CCSD(T) (5%) met our marks. The highest step of one atom's removal didn't predict the measured activation energies of eight whole etches of Si and SiO₂, and missed our mark. Three of those, all by halogens or their atoms, had a stage for which no path to a stable product was found, and the other five were off by 0.8 eV on average (about 80%). These checks, and any counts of repeated searches, are from calculations in our DFT code, another code. The quickest 26 of 28 steps that were searched afresh in both codes had the same sort of outcome, though in one a search found only a part of the path. Their r²SCAN+rVV10 barriers and other energies differed by a mean 0.018 eV (under 2%), and by at most 0.05 eV but for two reaction energies (0.13 and 0.28 eV), whose searches probably found different products. The other 2 weren't compared. RPBE has no dispersion term, so can put a state that dispersion binds, as it does a large adsorbed molecule, far too high. The methods' agreement is therefore also counted without it. A value “on a cluster” is a hybrid's on the slab, corrected to the named method on a cluster that is cut from it, and so isn't independent of that hybrid's."], "members": [{"member": "-2", "r²SCAN+rVV10": 1.8, "HSE06-D3(BJ)": 1.96, "rev-vdW-DF2": 1.67, "RPBE": 2.43, "ωB97M-V on a cluster": 2.06}, {"member": "2", "note": "Its own record lists a doubt.", "r²SCAN+rVV10": 1.58, "HSE06-D3(BJ)": 1.75, "rev-vdW-DF2": 1.45, "RPBE": 2.16, "ωB97M-V on a cluster": 1.86}], "agreement": {"margin": 0.03, "all methods but RPBE and ωB97M-V on a cluster": {"on_each_member's_sign": {"agree": 2, "disagree": 0}, "on_each_pair's_order": {"agree": 1, "disagree": 0}}, "all methods": {"on_each_member's_sign": {"agree": 2, "disagree": 0}, "on_each_pair's_order": {"agree": 1, "disagree": 0}}, "HSE06-D3(BJ) against r²SCAN+rVV10": {"on_each_member's_sign": {"agree": 2, "disagree": 0}, "on_each_pair's_order": {"agree": 1, "disagree": 0}, "mean_difference": 0.165, "mean_absolute_difference_as_percent_of_the_mean_size": 9.8, "mean_absolute_difference_in_changes_between_members_as_percent_of_their_mean_size": 4.5}, "rev-vdW-DF2 against r²SCAN+rVV10": {"on_each_member's_sign": {"agree": 2, "disagree": 0}, "on_each_pair's_order": {"agree": 1, "disagree": 0}, "mean_difference": -0.13, "mean_absolute_difference_as_percent_of_the_mean_size": 7.7, "mean_absolute_difference_in_changes_between_members_as_percent_of_their_mean_size": 0.0}, "RPBE against r²SCAN+rVV10": {"on_each_member's_sign": {"agree": 2, "disagree": 0}, "on_each_pair's_order": {"agree": 1, "disagree": 0}, "mean_difference": 0.605, "mean_absolute_difference_as_percent_of_the_mean_size": 35.8, "mean_absolute_difference_in_changes_between_members_as_percent_of_their_mean_size": 22.7}, "ωB97M-V on a cluster against r²SCAN+rVV10": {"on_each_member's_sign": {"agree": 2, "disagree": 0}, "on_each_pair's_order": {"agree": 1, "disagree": 0}, "mean_difference": 0.27, "mean_absolute_difference_as_percent_of_the_mean_size": 16.0, "mean_absolute_difference_in_changes_between_members_as_percent_of_their_mean_size": 9.1}}}, {"quantity": "the largest rise on the whole way from the reactants to the products, any desorption included, in eV", "methods_and_checks": ["Plane-wave PAW DFT on slabs in VASP 6.6.1, with no zero-point terms. A learned potential proposed the structures, r²SCAN+rVV10 converged them, and any other method is a single point on those. Where 17 saddles from the same search were set against experiments, mostly for small molecules on silicon and metals, r²SCAN+rVV10's energy from the gas was off by 0.38 eV on average (70% of their mean size), and too low in 16. Against seven measured activation energies of eliminations from silanes, halodisilanes and germanes in the gas, r²SCAN+rVV10 with zero-point terms was off by 0.18 eV on average (8%), and missed our mark on the changes between like reactions (0.28 eV off, or about 100% of their mean size). On those molecules ωB97M-V (7%) and CCSD(T) (5%) met our marks. The highest step of one atom's removal didn't predict the measured activation energies of eight whole etches of Si and SiO₂, and missed our mark. Three of those, all by halogens or their atoms, had a stage for which no path to a stable product was found, and the other five were off by 0.8 eV on average (about 80%). These checks, and any counts of repeated searches, are from calculations in our DFT code, another code. The quickest 26 of 28 steps that were searched afresh in both codes had the same sort of outcome, though in one a search found only a part of the path. Their r²SCAN+rVV10 barriers and other energies differed by a mean 0.018 eV (under 2%), and by at most 0.05 eV but for two reaction energies (0.13 and 0.28 eV), whose searches probably found different products. The other 2 weren't compared. RPBE has no dispersion term, so can put a state that dispersion binds, as it does a large adsorbed molecule, far too high. The methods' agreement is therefore also counted without it. A value “on a cluster” is a hybrid's on the slab, corrected to the named method on a cluster that is cut from it, and so isn't independent of that hybrid's."], "members": [{"member": "-2", "r²SCAN+rVV10": 1.8, "HSE06-D3(BJ)": 1.96, "rev-vdW-DF2": 1.67, "RPBE": 2.47, "ωB97M-V on a cluster": 2.06}, {"member": "2", "note": "Its own record lists a doubt.", "r²SCAN+rVV10": 1.58, "HSE06-D3(BJ)": 1.75, "rev-vdW-DF2": 1.45, "RPBE": 2.2, "ωB97M-V on a cluster": 1.86}], "agreement": {"margin": 0.03, "all methods but RPBE and ωB97M-V on a cluster": {"on_each_member's_sign": {"agree": 2, "disagree": 0}, "on_each_pair's_order": {"agree": 1, "disagree": 0}}, "all methods": {"on_each_member's_sign": {"agree": 2, "disagree": 0}, "on_each_pair's_order": {"agree": 1, "disagree": 0}}, "HSE06-D3(BJ) against r²SCAN+rVV10": {"on_each_member's_sign": {"agree": 2, "disagree": 0}, "on_each_pair's_order": {"agree": 1, "disagree": 0}, "mean_difference": 0.165, "mean_absolute_difference_as_percent_of_the_mean_size": 9.8, "mean_absolute_difference_in_changes_between_members_as_percent_of_their_mean_size": 4.5}, "rev-vdW-DF2 against r²SCAN+rVV10": {"on_each_member's_sign": {"agree": 2, "disagree": 0}, "on_each_pair's_order": {"agree": 1, "disagree": 0}, "mean_difference": -0.13, "mean_absolute_difference_as_percent_of_the_mean_size": 7.7, "mean_absolute_difference_in_changes_between_members_as_percent_of_their_mean_size": 0.0}, "RPBE against r²SCAN+rVV10": {"on_each_member's_sign": {"agree": 2, "disagree": 0}, "on_each_pair's_order": {"agree": 1, "disagree": 0}, "mean_difference": 0.645, "mean_absolute_difference_as_percent_of_the_mean_size": 38.2, "mean_absolute_difference_in_changes_between_members_as_percent_of_their_mean_size": 22.7}, "ωB97M-V on a cluster against r²SCAN+rVV10": {"on_each_member's_sign": {"agree": 2, "disagree": 0}, "on_each_pair's_order": {"agree": 1, "disagree": 0}, "mean_difference": 0.27, "mean_absolute_difference_as_percent_of_the_mean_size": 16.0, "mean_absolute_difference_in_changes_between_members_as_percent_of_their_mean_size": 9.1}}}, {"quantity": "the saddle's energy from the gas, in eV", "methods_and_checks": ["Plane-wave PAW DFT on slabs in VASP 6.6.1, with no zero-point terms. A learned potential proposed the structures, r²SCAN+rVV10 converged them, and any other method is a single point on those. Where 17 saddles from the same search were set against experiments, mostly for small molecules on silicon and metals, r²SCAN+rVV10's energy from the gas was off by 0.38 eV on average (70% of their mean size), and too low in 16. Against seven measured activation energies of eliminations from silanes, halodisilanes and germanes in the gas, r²SCAN+rVV10 with zero-point terms was off by 0.18 eV on average (8%), and missed our mark on the changes between like reactions (0.28 eV off, or about 100% of their mean size). On those molecules ωB97M-V (7%) and CCSD(T) (5%) met our marks. The highest step of one atom's removal didn't predict the measured activation energies of eight whole etches of Si and SiO₂, and missed our mark. Three of those, all by halogens or their atoms, had a stage for which no path to a stable product was found, and the other five were off by 0.8 eV on average (about 80%). These checks, and any counts of repeated searches, are from calculations in our DFT code, another code. The quickest 26 of 28 steps that were searched afresh in both codes had the same sort of outcome, though in one a search found only a part of the path. Their r²SCAN+rVV10 barriers and other energies differed by a mean 0.018 eV (under 2%), and by at most 0.05 eV but for two reaction energies (0.13 and 0.28 eV), whose searches probably found different products. The other 2 weren't compared. RPBE has no dispersion term, so can put a state that dispersion binds, as it does a large adsorbed molecule, far too high. The methods' agreement is therefore also counted without it. A value “on a cluster” is a hybrid's on the slab, corrected to the named method on a cluster that is cut from it, and so isn't independent of that hybrid's."], "members": [{"member": "-2", "r²SCAN+rVV10": 1.63, "HSE06-D3(BJ)": 1.78, "rev-vdW-DF2": 1.51, "RPBE": 2.47, "ωB97M-V on a cluster": 1.91}, {"member": "2", "note": "Its own record lists a doubt.", "r²SCAN+rVV10": 1.43, "HSE06-D3(BJ)": 1.59, "rev-vdW-DF2": 1.31, "RPBE": 2.2, "ωB97M-V on a cluster": 1.72}], "agreement": {"margin": 0.03, "all methods but RPBE and ωB97M-V on a cluster": {"on_each_member's_sign": {"agree": 2, "disagree": 0}, "on_each_pair's_order": {"agree": 1, "disagree": 0}}, "all methods": {"on_each_member's_sign": {"agree": 2, "disagree": 0}, "on_each_pair's_order": {"agree": 1, "disagree": 0}}, "HSE06-D3(BJ) against r²SCAN+rVV10": {"on_each_member's_sign": {"agree": 2, "disagree": 0}, "on_each_pair's_order": {"agree": 1, "disagree": 0}, "mean_difference": 0.155, "mean_absolute_difference_as_percent_of_the_mean_size": 10.1, "mean_absolute_difference_in_changes_between_members_as_percent_of_their_mean_size": 5.0}, "rev-vdW-DF2 against r²SCAN+rVV10": {"on_each_member's_sign": {"agree": 2, "disagree": 0}, "on_each_pair's_order": {"agree": 1, "disagree": 0}, "mean_difference": -0.12, "mean_absolute_difference_as_percent_of_the_mean_size": 7.8, "mean_absolute_difference_in_changes_between_members_as_percent_of_their_mean_size": 0.0}, "RPBE against r²SCAN+rVV10": {"on_each_member's_sign": {"agree": 2, "disagree": 0}, "on_each_pair's_order": {"agree": 1, "disagree": 0}, "mean_difference": 0.805, "mean_absolute_difference_as_percent_of_the_mean_size": 52.6, "mean_absolute_difference_in_changes_between_members_as_percent_of_their_mean_size": 35.0}, "ωB97M-V on a cluster against r²SCAN+rVV10": {"on_each_member's_sign": {"agree": 2, "disagree": 0}, "on_each_pair's_order": {"agree": 1, "disagree": 0}, "mean_difference": 0.285, "mean_absolute_difference_as_percent_of_the_mean_size": 18.6, "mean_absolute_difference_in_changes_between_members_as_percent_of_their_mean_size": 5.0}}}, {"quantity": "the adsorption energy, in eV", "methods_and_checks": ["Plane-wave PAW DFT on slabs in VASP 6.6.1, with no zero-point terms. A learned potential proposed the structures, r²SCAN+rVV10 converged them, and any other method is a single point on those. Where 17 saddles from the same search were set against experiments, mostly for small molecules on silicon and metals, r²SCAN+rVV10's energy from the gas was off by 0.38 eV on average (70% of their mean size), and too low in 16. Against seven measured activation energies of eliminations from silanes, halodisilanes and germanes in the gas, r²SCAN+rVV10 with zero-point terms was off by 0.18 eV on average (8%), and missed our mark on the changes between like reactions (0.28 eV off, or about 100% of their mean size). On those molecules ωB97M-V (7%) and CCSD(T) (5%) met our marks. The highest step of one atom's removal didn't predict the measured activation energies of eight whole etches of Si and SiO₂, and missed our mark. Three of those, all by halogens or their atoms, had a stage for which no path to a stable product was found, and the other five were off by 0.8 eV on average (about 80%). These checks, and any counts of repeated searches, are from calculations in our DFT code, another code. The quickest 26 of 28 steps that were searched afresh in both codes had the same sort of outcome, though in one a search found only a part of the path. Their r²SCAN+rVV10 barriers and other energies differed by a mean 0.018 eV (under 2%), and by at most 0.05 eV but for two reaction energies (0.13 and 0.28 eV), whose searches probably found different products. The other 2 weren't compared. RPBE has no dispersion term, so can put a state that dispersion binds, as it does a large adsorbed molecule, far too high. The methods' agreement is therefore also counted without it. A value “on a cluster” is a hybrid's on the slab, corrected to the named method on a cluster that is cut from it, and so isn't independent of that hybrid's."], "members": [{"member": "-2", "r²SCAN+rVV10": -0.16, "HSE06-D3(BJ)": -0.17, "rev-vdW-DF2": -0.15, "RPBE": 0.04, "ωB97M-V on a cluster": -0.16}, {"member": "2", "note": "Its own record lists a doubt.", "r²SCAN+rVV10": -0.16, "HSE06-D3(BJ)": -0.16, "rev-vdW-DF2": -0.15, "RPBE": 0.04, "ωB97M-V on a cluster": -0.14}], "agreement": {"margin": 0.03, "all methods but RPBE and ωB97M-V on a cluster": {"on_each_member's_sign": {"agree": 2, "disagree": 0}, "on_each_pair's_order": {"agree": 0, "disagree": 0, "too_close_to_tell": 1}}, "all methods": {"on_each_member's_sign": {"agree": 0, "disagree": 2}, "on_each_pair's_order": {"agree": 0, "disagree": 0, "too_close_to_tell": 1}}, "HSE06-D3(BJ) against r²SCAN+rVV10": {"on_each_member's_sign": {"agree": 2, "disagree": 0}, "on_each_pair's_order": {"agree": 0, "disagree": 0, "too_close_to_tell": 1}, "mean_difference": -0.005, "mean_absolute_difference_as_percent_of_the_mean_size": 3.1, "mean_absolute_difference_in_changes_between_members_as_percent_of_their_mean_size": null}, "rev-vdW-DF2 against r²SCAN+rVV10": {"on_each_member's_sign": {"agree": 2, "disagree": 0}, "on_each_pair's_order": {"agree": 0, "disagree": 0, "too_close_to_tell": 1}, "mean_difference": 0.01, "mean_absolute_difference_as_percent_of_the_mean_size": 6.3, "mean_absolute_difference_in_changes_between_members_as_percent_of_their_mean_size": null}, "RPBE against r²SCAN+rVV10": {"on_each_member's_sign": {"agree": 0, "disagree": 2}, "on_each_pair's_order": {"agree": 0, "disagree": 0, "too_close_to_tell": 1}, "mean_difference": 0.2, "mean_absolute_difference_as_percent_of_the_mean_size": 125.0, "mean_absolute_difference_in_changes_between_members_as_percent_of_their_mean_size": null}, "ωB97M-V on a cluster against r²SCAN+rVV10": {"on_each_member's_sign": {"agree": 2, "disagree": 0}, "on_each_pair's_order": {"agree": 0, "disagree": 0, "too_close_to_tell": 1}, "mean_difference": 0.01, "mean_absolute_difference_as_percent_of_the_mean_size": 6.2, "mean_absolute_difference_in_changes_between_members_as_percent_of_their_mean_size": null}}}, {"quantity": "the reaction energy, in eV", "methods_and_checks": ["Plane-wave PAW DFT on slabs in VASP 6.6.1, with no zero-point terms. A learned potential proposed the structures, r²SCAN+rVV10 converged them, and any other method is a single point on those. Where 17 saddles from the same search were set against experiments, mostly for small molecules on silicon and metals, r²SCAN+rVV10's energy from the gas was off by 0.38 eV on average (70% of their mean size), and too low in 16. Against seven measured activation energies of eliminations from silanes, halodisilanes and germanes in the gas, r²SCAN+rVV10 with zero-point terms was off by 0.18 eV on average (8%), and missed our mark on the changes between like reactions (0.28 eV off, or about 100% of their mean size). On those molecules ωB97M-V (7%) and CCSD(T) (5%) met our marks. The highest step of one atom's removal didn't predict the measured activation energies of eight whole etches of Si and SiO₂, and missed our mark. Three of those, all by halogens or their atoms, had a stage for which no path to a stable product was found, and the other five were off by 0.8 eV on average (about 80%). These checks, and any counts of repeated searches, are from calculations in our DFT code, another code. The quickest 26 of 28 steps that were searched afresh in both codes had the same sort of outcome, though in one a search found only a part of the path. Their r²SCAN+rVV10 barriers and other energies differed by a mean 0.018 eV (under 2%), and by at most 0.05 eV but for two reaction energies (0.13 and 0.28 eV), whose searches probably found different products. The other 2 weren't compared. RPBE has no dispersion term, so can put a state that dispersion binds, as it does a large adsorbed molecule, far too high. The methods' agreement is therefore also counted without it. A value “on a cluster” is a hybrid's on the slab, corrected to the named method on a cluster that is cut from it, and so isn't independent of that hybrid's."], "members": [{"member": "-2", "note": "It's to the lowest product found. The path's own is +0.16 eV in r²SCAN+rVV10. ", "r²SCAN+rVV10": -0.11, "HSE06-D3(BJ)": -0.1, "rev-vdW-DF2": -0.07, "RPBE": 0.94}, {"member": "2", "note": "Its own record lists a doubt. It's to the lowest product found. The path's own is -0.34 eV in r²SCAN+rVV10. ", "r²SCAN+rVV10": -0.6, "HSE06-D3(BJ)": -0.56, "rev-vdW-DF2": -0.52, "RPBE": 0.42}], "agreement": {"margin": 0.03, "all methods but RPBE": {"on_each_member's_sign": {"agree": 2, "disagree": 0}, "on_each_pair's_order": {"agree": 1, "disagree": 0}}, "all methods": {"on_each_member's_sign": {"agree": 0, "disagree": 2}, "on_each_pair's_order": {"agree": 1, "disagree": 0}}, "HSE06-D3(BJ) against r²SCAN+rVV10": {"on_each_member's_sign": {"agree": 2, "disagree": 0}, "on_each_pair's_order": {"agree": 1, "disagree": 0}, "mean_difference": 0.025, "mean_absolute_difference_as_percent_of_the_mean_size": 7.0, "mean_absolute_difference_in_changes_between_members_as_percent_of_their_mean_size": 6.1}, "rev-vdW-DF2 against r²SCAN+rVV10": {"on_each_member's_sign": {"agree": 2, "disagree": 0}, "on_each_pair's_order": {"agree": 1, "disagree": 0}, "mean_difference": 0.06, "mean_absolute_difference_as_percent_of_the_mean_size": 16.9, "mean_absolute_difference_in_changes_between_members_as_percent_of_their_mean_size": 8.2}, "RPBE against r²SCAN+rVV10": {"on_each_member's_sign": {"agree": 0, "disagree": 2}, "on_each_pair's_order": {"agree": 1, "disagree": 0}, "mean_difference": 1.04, "mean_absolute_difference_as_percent_of_the_mean_size": 291.5, "mean_absolute_difference_in_changes_between_members_as_percent_of_their_mean_size": 6.1}}}]}